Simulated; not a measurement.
{"formula": "Na4Al3Si3O12I", "space_group": "P-43n", "property": "refractive index and optical absorption", "method": {"name": "r²SCAN by independent particles, moved to HSE06's gap, without excitons, local fields, phonons or spin–orbit coupling", "program": "dft", "known_error": "In our tests on 54 crystals with direct gaps over 1.2 eV, it missed the refractive index measured below the gap by 3% on average, while Abbe numbers were about a quarter too high, and absorption near the edge was often only half the measured."}, "notes": ["The remaining notes are on the crystal's structure and ground state.", "The gap in r²SCAN is typically 20 to 30% too narrow, by our tests.", "With spin–orbit coupling a gap in r²SCAN is usually too narrow, so it needn't be nearer the real one than the gap without."], "caution": "Some of these results are doubtful; see the notes after them.", "values": {"refractive_index_at_long_wavelengths": 1.54, "electronic_permittivity": 2.38, "refractive_index_at_589_nm": 1.56, "abbe_number": 48, "onset_of_direct_absorption_at_1_per_μm_eV": 5.49, "onset_above_band_gap_eV": 0.02, "onset_of_direct_absorption_at_10_per_μm_eV": 6.76, "direct_absorption_at_589_nm_per_μm": 0, "efficiency_of_an_ideal_solar_cell_0.5_μm_thick_by_direct_absorption_percent": 0.0}, "structure": {"cell": {"a": 9.007}, "sites": [["Na", "8e", 0.199, 0.199, 0.199], ["Al", "6c", 0.25, 0.5, 0], ["Si", "6d", 0.25, 0, 0.5], ["O", "24i", 0.0519, 0.3584, 0.6514], ["I", "2a", 0, 0, 0]], "relaxed_in": "r²SCAN", "starting_structure": "a measured one from the Crystallography Open Database"}, "ground_state": {"method": "r²SCAN", "program": "dft", "energy_above_hull_meV_per_atom": 0, "magnetic_order": "none"}, "notes_on_the_results": {"notes": ["Every transition is moved up by 0.63 eV, which makes the least direct gap 5.47 eV, as in HSE06. That is also its band gap.", "The transition across r²SCAN's least direct gap, at Γ, is allowed: its Kane energy 2|p|²/m is 2.9 eV, as a mean over polarisations. That is summed over the 3 transitions within about 0.03 eV of the lowest.", "Up to 12 eV, the mean ε₂, smoothed, has peaks of 0.62 at 6.9 eV, 3.8 at 8.7 eV, 2.5 at 9.4 eV and 2.2 at 11.0 eV.", "Spin–orbit coupling, which is left out, narrows the least direct gap by 0.29 eV, and may move the onsets by as much.", "The onsets share the error of HSE06's gap. In our tests on crystals other than halides to which it gave 4 to 6 eV, HSE06 missed 14 measured band gaps by 0.4 eV on average, nearly always too narrow, and 28 edges of absorption by as much, either way.", "The remaining notes are on the crystal's structure and ground state.", "The ground state's band edges weren't searched for again with spin–orbit coupling, so its gap with that may be too wide."]}, "run_times": {"this_property": ["HSE06 single point (46 atoms, 2×2×2 k-mesh): 65 s on 16 vCPUs (AMD EPYC).", "r²SCAN single point with independent-particle optics (46 atoms, 3×3×3 k-mesh, 150 empty bands): 1.7 min on 16 vCPUs (AMD EPYC).", "r²SCAN single point with independent-particle optics (46 atoms, 3×3×3 k-mesh, 1 k-point for the optics, 92 empty bands): 62 s on 4 vCPUs (AMD EPYC).", "Together these used 49 vCPU-minutes."]}}